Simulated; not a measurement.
{"formula": "Ca2CeThP4", "space_group": "P2/m", "property": "effective masses", "method": {"name": "r²SCAN+rVV10 without spin–orbit coupling or phonons, as the bare bands' conductivity masses, averaged over each edge's carriers at 300 K", "program": "The DFT code and BoltzTraP2 26.3.1"}, "notes": ["A carrier's mass is the harmonic mean over directions.", "The distance to the next band is the least at one k-point, among the states within 0.1 eV of the edge.", "A density-of-states mass gives the effective density of states at 300 K, and can lie under the conductivity mass where a band isn't parabolic.", "In reality an actinide's 5f bands are much changed by spin–orbit coupling and by correlation, which are left out, so the figures for any edge that is made of them are only a rough guide.", "Coordinates of k are in the reciprocal axes of the conventional cell.", "The remaining notes are on the crystal's structure and ground state.", "r²SCAN leaves the 4f electron of trivalent Ce at the Fermi level, which can make an insulator a metal. A partly filled 4f shell has several states in r²SCAN, and a calculation can end in one that is up to 0.1 eV per atom above the lowest."], "caution": "Some of these results are doubtful; see the notes after them.", "values": {"electron_mass_mₑ": 11, "electron_masses_by_direction_mₑ": {"along b": 6.8, "at 10° from [101]": 11, "at 9° from [10−1]": 23}, "electron_density_of_states_mass_mₑ": 8.9, "effective_density_of_conduction_states_at_300_K_per_cm3": 6.7e+20, "conduction_bottom_at": "zone-boundary point k = (0.5, 0, −0.5)", "distance_to_the_next_conduction_band_eV": 0.01, "hole_mass_mₑ": 1.0, "hole_masses_by_direction_mₑ": {"along b": 0.92, "at 9° from the normal to the ab plane": 0.98, "at 9° from a": 1.2}, "hole_density_of_states_mass_mₑ": 1.5, "effective_density_of_valence_states_at_300_K_per_cm3": 4.7e+19, "valence_top_at": "Γ", "distance_to_the_next_valence_band_eV": 0.0}, "structure": {"cell": {"a": 7.091, "b": 4.159, "c": 7.199, "beta": 109.8}, "sites": [["Ca", "1a", 0, 0, 0], ["Ca", "1f", 0, 0.5, 0.5], ["Ce", "1e", 0.5, 0.5, 0], ["Th", "1g", 0.5, 0, 0.5], ["P", "2m", 0.2653, 0, 0.7588], ["P", "2n", 0.2618, 0.5, 0.2504]], "relaxed_in": "r²SCAN+rVV10", "starting_structure": "a calculated one from the Alexandria database"}, "ground_state": {"method": "r²SCAN+rVV10", "program": "dft", "energy_above_hull_meV_per_atom": 2, "magnetic_order": "none"}, "notes_on_the_results": {"notes": ["Two bands meet at the valence top, to within 5 meV.", "HSE06 puts the conduction bottom at Γ, so the electrons' masses may differ from these.", "The conduction band may be cerium's 4f, which r²SCAN misplaces.", "The remaining notes are on the crystal's structure and ground state.", "At its size, the gap in r²SCAN+rVV10 is typically 20 to 40% too narrow, by our tests, and can be under half the real one.", "Its Ce comes out tetravalent, with no moment, which is doubtful in a compound without N, O, F or Cl: in our tests Ce was trivalent in all 30 such compounds that had a gap and a measured structure, though most of their formulas ask for that. So the real crystal, if it exists, may have moments on Ce, and then a narrower gap or none, whatever the method's usual error."], "on_the_method": {"known_error": "We have no test on bands as narrow as its electrons', whose masses depend strongly on the functional, and whose real carriers often hop as small polarons."}}, "run_times": {"this_property": ["r²SCAN+rVV10 single point with band energies, 5 runs (8 atoms, 120 k-points): from 9 s (bands at 78 k-points) to 12 s (bands at 320 k-points) on 16 vCPUs, summing to 52 s.", "r²SCAN+rVV10 single point with band energies (8 atoms, 120 k-points, bands at 1 k-point): 6 s on 4 vCPUs (AMD EPYC).", "BoltzTraP2, band interpolation and Boltzmann transport (8 atoms, 14 bands, 604 irreducible k-points): 9 s on 4 vCPUs (Intel Xeon).", "Together these used 15 vCPU-minutes."]}}